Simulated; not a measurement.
{"formula": "Mg2TiO4", "space_group": "C2", "property": "electric field gradients and quadrupole couplings", "method": {"name": "r²SCAN", "program": "dft", "known_error": "In our tests on 74 crystals, 83 quadrupole couplings of various elements lay typically 10% from the measured ones, and within 25% four times in five, though small ones can be far off."}, "notes": ["The gradients are for atoms at rest. Vzz is the tensor's principal value of largest size. A coupling is the size of eQVzz/h, for the isotope's tabulated quadrupole moment Q (Stone, IAEA, INDC(NDS)-0833, 2021). A site's number counts its element's sites in the structure's order.", "The remaining notes are on the crystal's structure and ground state.", "In a wide-gap oxide of Ti, V, Nb, Ta, Mo or W, the gap in r²SCAN is typically 0 to 15% below the measured edge of absorption, by our tests."], "caution": "Some of these results are doubtful; see the notes after them.", "structure": {"cell": {"a": 16.804, "b": 11.95, "c": 5.976, "beta": 90.09}, "sites": [["Mg", "2a", 0, 0, 0], ["Mg", "2b", 0, 0.4987, 0.5], ["Mg", "4c", 0.0624, 0.7483, 0.7468], ["Mg", "4c", 0.063, 0.2484, 0.7439], ["Mg", "4c", 0.125, 0.3739, 0.2531], ["Mg", "4c", 0.1249, 0.8751, 0.2491], ["Mg", "4c", 0.1867, 0.001, 0.7594], ["Mg", "4c", 0.1877, 0.5002, 0.7539], ["Mg", "4c", 0.2488, 0.2496, 0.5021], ["Ti", "2a", 0, 0.4921, 0], ["Ti", "2b", 0, 0.9926, 0.5], ["Ti", "4c", 0.1248, 0.1254, 0.2479], ["Ti", "4c", 0.1252, 0.6236, 0.265], ["Ti", "4c", 0.2478, 0.7565, 0.9972], ["O", "4c", 0.001, 0.3876, 0.2378], ["O", "4c", 0.0009, 0.8879, 0.2636], ["O", "4c", 0.008, 0.116, 0.26], ["O", "4c", 0.0085, 0.6161, 0.2397], ["O", "4c", 0.1166, 0.5043, 0.0174], ["O", "4c", 0.1181, 0.0049, 0.4853], ["O", "4c", 0.1214, 0.0062, 0.0301], ["O", "4c", 0.1238, 0.5058, 0.4747], ["O", "4c", 0.1273, 0.7428, 0.4713], ["O", "4c", 0.1277, 0.2435, 0.472], ["O", "4c", 0.1322, 0.2432, 0.0167], ["O", "4c", 0.1326, 0.7452, 0.014], ["O", "4c", 0.2413, 0.6324, 0.2358], ["O", "4c", 0.2421, 0.1333, 0.2429], ["O", "4c", 0.2491, 0.3616, 0.2376], ["O", "4c", 0.2489, 0.8607, 0.2356]], "relaxed_in": "r²SCAN", "starting_structure": "a calculated one from the Alexandria database"}, "values": {"sites": {"Mg1": {"Vzz_1e21_V_per_m2": -0.72, "asymmetry": 0.73, "isotope": "25Mg", "quadrupole_coupling_size_MHz": 3.45, "highest_NQR_line_MHz": 0.956}, "Mg2": {"Vzz_1e21_V_per_m2": -0.49, "asymmetry": 0.05, "isotope": "25Mg", "quadrupole_coupling_size_MHz": 2.38, "highest_NQR_line_MHz": 0.714}, "Mg3": {"Vzz_1e21_V_per_m2": -0.26, "asymmetry": 0.44, "isotope": "25Mg", "quadrupole_coupling_size_MHz": 1.27, "highest_NQR_line_MHz": 0.367}, "Mg4": {"Vzz_1e21_V_per_m2": -0.59, "asymmetry": 0.55, "isotope": "25Mg", "quadrupole_coupling_size_MHz": 2.86, "highest_NQR_line_MHz": 0.814}, "Mg5": {"Vzz_1e21_V_per_m2": -0.61, "asymmetry": 0.18, "isotope": "25Mg", "quadrupole_coupling_size_MHz": 2.92, "highest_NQR_line_MHz": 0.869}, "Mg6": {"Vzz_1e21_V_per_m2": -0.82, "asymmetry": 0.76, "isotope": "25Mg", "quadrupole_coupling_size_MHz": 3.95, "highest_NQR_line_MHz": 1.09}, "Mg7": {"Vzz_1e21_V_per_m2": -0.34, "asymmetry": 0.35, "isotope": "25Mg", "quadrupole_coupling_size_MHz": 1.65, "highest_NQR_line_MHz": 0.483}, "Mg8": {"Vzz_1e21_V_per_m2": -0.191, "asymmetry": 0.64, "isotope": "25Mg", "quadrupole_coupling_size_MHz": 0.919, "highest_NQR_line_MHz": 0.258}, "Mg9": {"Vzz_1e21_V_per_m2": 0.55, "asymmetry": 0.96, "isotope": "25Mg", "quadrupole_coupling_size_MHz": 2.66, "highest_NQR_line_MHz": 0.708}, "Ti1": {"Vzz_1e21_V_per_m2": -1.37, "asymmetry": 0.4, "Vzz_axis": "at 54° to its shortest bond (to O)", "isotope": "49Ti", "quadrupole_coupling_size_MHz": 8.17, "highest_NQR_line_MHz": 1.72}, "Ti2": {"Vzz_1e21_V_per_m2": -1.64, "asymmetry": 0.98, "isotope": "49Ti", "quadrupole_coupling_size_MHz": 9.78, "highest_NQR_line_MHz": 1.88}, "Ti3": {"Vzz_1e21_V_per_m2": -3.94, "asymmetry": 0.96, "Vzz_axis": "towards a neighbouring O", "isotope": "49Ti", "quadrupole_coupling_size_MHz": 23.5, "highest_NQR_line_MHz": 4.54}, "Ti4": {"Vzz_1e21_V_per_m2": -1.53, "asymmetry": 0.76, "Vzz_axis": "at 45° to its shortest bond (to O)", "isotope": "49Ti", "quadrupole_coupling_size_MHz": 9.13, "highest_NQR_line_MHz": 1.83}, "Ti5": {"Vzz_1e21_V_per_m2": -1.5, "asymmetry": 0.61, "Vzz_axis": "at 34° to its shortest bond (to O)", "isotope": "49Ti", "quadrupole_coupling_size_MHz": 8.98, "highest_NQR_line_MHz": 1.85}, "O1": {"Vzz_1e21_V_per_m2": 0.76, "asymmetry": 0.58, "isotope": "17O", "quadrupole_coupling_size_MHz": 0.472, "highest_NQR_line_MHz": 0.134}, "O2": {"Vzz_1e21_V_per_m2": -1.04, "asymmetry": 0.7, "isotope": "17O", "quadrupole_coupling_size_MHz": 0.646, "highest_NQR_line_MHz": 0.18}, "O3": {"Vzz_1e21_V_per_m2": -2.14, "asymmetry": 0.64, "isotope": "17O", "quadrupole_coupling_size_MHz": 1.33, "highest_NQR_line_MHz": 0.372}, "O4": {"Vzz_1e21_V_per_m2": -1.01, "asymmetry": 0.62, "isotope": "17O", "quadrupole_coupling_size_MHz": 0.623, "highest_NQR_line_MHz": 0.175}, "O5": {"Vzz_1e21_V_per_m2": -0.84, "asymmetry": 0.68, "isotope": "17O", "quadrupole_coupling_size_MHz": 0.521, "highest_NQR_line_MHz": 0.145}, "O6": {"Vzz_1e21_V_per_m2": -1.58, "asymmetry": 0.52, "isotope": "17O", "quadrupole_coupling_size_MHz": 0.977, "highest_NQR_line_MHz": 0.28}, "O7": {"Vzz_1e21_V_per_m2": 0.77, "asymmetry": 0.83, "isotope": "17O", "quadrupole_coupling_size_MHz": 0.479, "highest_NQR_line_MHz": 0.13}, "O8": {"Vzz_1e21_V_per_m2": 0.76, "asymmetry": 0.6, "isotope": "17O", "quadrupole_coupling_size_MHz": 0.469, "highest_NQR_line_MHz": 0.132}, "O9": {"Vzz_1e21_V_per_m2": 0.68, "asymmetry": 0.66, "isotope": "17O", "quadrupole_coupling_size_MHz": 0.422, "highest_NQR_line_MHz": 0.118}, "O10": {"Vzz_1e21_V_per_m2": -0.79, "asymmetry": 0.93, "isotope": "17O", "quadrupole_coupling_size_MHz": 0.49, "highest_NQR_line_MHz": 0.131}, "O11": {"Vzz_1e21_V_per_m2": -1.55, "asymmetry": 0.51, "isotope": "17O", "quadrupole_coupling_size_MHz": 0.959, "highest_NQR_line_MHz": 0.275}, "O12": {"Vzz_1e21_V_per_m2": -1.05, "asymmetry": 0.64, "isotope": "17O", "quadrupole_coupling_size_MHz": 0.652, "highest_NQR_line_MHz": 0.183}, "O13": {"Vzz_1e21_V_per_m2": -1.19, "asymmetry": 0.64, "isotope": "17O", "quadrupole_coupling_size_MHz": 0.738, "highest_NQR_line_MHz": 0.207}, "O14": {"Vzz_1e21_V_per_m2": -1.98, "asymmetry": 0.59, "isotope": "17O", "quadrupole_coupling_size_MHz": 1.22, "highest_NQR_line_MHz": 0.347}, "O15": {"Vzz_1e21_V_per_m2": 0.79, "asymmetry": 0.89, "isotope": "17O", "quadrupole_coupling_size_MHz": 0.491, "highest_NQR_line_MHz": 0.132}, "O16": {"Vzz_1e21_V_per_m2": -0.97, "asymmetry": 0.8, "isotope": "17O", "quadrupole_coupling_size_MHz": 0.602, "highest_NQR_line_MHz": 0.165}}}, "ground_state": {"method": "r²SCAN", "program": "dft", "energy_above_hull_meV_per_atom": 10, "magnetic_order": "none"}, "notes_on_the_results": {"notes": ["Where the asymmetry is near 1, Vzz's sign and axis say little."]}, "run_times": {"this_property": ["r²SCAN single point with electric field gradients (56 atoms, 80 k-points): 62 s on 16 vCPUs (Intel Xeon)."]}}